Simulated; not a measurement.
{"formula": "Cu2WO5", "space_group": "C2/m", "property": "dielectric response", "method": {"name": "r²SCAN finite displacements for the vibrations and the Born charges, by forces and Berry phases, and HSE06 perturbation theory for the electronic permittivity, at 0 K, in its magnetic order and averaged over that order's domains", "program": "dft", "known_error": "In our tests of this method on magnetic insulators in which HSE06 gave a value, most of them with a U, the electronic permittivity was typically 5% from the measured one (12 crystals, whose mean errors reached 10%), and the static one typically 7% (15, many measured at room temperature, whose mean errors reached 21%)."}, "notes": ["Perturbation theory here doesn't take r²SCAN with spin, so the electronic permittivity is HSE06's, on the same structure.", "The indices and the reflectance, at normal incidence, hold well below the gap and above the vibrations, and the polarisability is by Clausius and Mossotti's relation. A single permittivity is a mean over directions, and the single index and the reflectance follow from the mean electronic permittivity. The principal indices are listed lowest first, and the birefringence is their spread.", "Tensors have x along a and y in the plane of a and b, and a Born tensor is that of the atom at its site's listed position, with a row for each direction of the field. An element's sites are numbered in the structure's order.", "The listed frequencies are harmonic, at Γ and transverse, with each degenerate set given once. Stability away from Γ wasn't calculated.", "The values leave out spin–orbit coupling.", "The remaining notes are on the crystal's structure and ground state.", "r²SCAN can choose the wrong magnetic order, or give one to a crystal that really has none."], "caution": "Some of these results are doubtful; see the notes after them.", "structure": {"cell": {"a": 9.529, "b": 6.509, "c": 8.098, "beta": 121.18}, "sites": [["Cu", "4e", 0.25, 0.25, 0], ["Cu", "4i", 0.0577, 0, 0.198], ["W", "4i", 0.409, 0, 0.6897], ["O", "4i", 0.1545, 0, 0.0339], ["O", "4i", 0.2571, 0, 0.4402], ["O", "4i", 0.3198, 0, 0.8323], ["O", "8j", 0.0364, 0.275, 0.7511]], "relaxed_in": "r²SCAN", "starting_structure": "a calculated one from the Open Quantum Materials Database"}, "values": {"static_permittivity": 8.07, "electronic_permittivity": 3.81, "ionic_permittivity": 4.26, "refractive_index": 1.95, "principal_refractive_indices": [1.879, 1.962, 2.013], "birefringence": 0.134, "reflectance_below_the_gap": 0.104, "electronic_polarisability_Å3_per_formula_unit": 12.4, "static_permittivity_tensor": [[7.39, 0, -0.01], [0, 10.5, 0], [-0.01, 0, 6.35]], "electronic_permittivity_tensor": [[3.68, 0, 0.24], [0, 3.85, 0], [0.24, 0, 3.9]], "born_charges_e": [{"site": "Cu1", "mean": 2.11, "tensor": [[2.34, 0.51, 0.53], [0.43, 2.35, -0.34], [0.27, 0.08, 1.65]]}, {"site": "Cu2", "mean": 2.23, "tensor": [[2.04, 0, 0.29], [0, 2.32, 0], [0.1, 0, 2.34]]}, {"site": "W", "mean": 4.27, "tensor": [[3.66, 0, -0.1], [0, 4.47, 0], [0.48, 0, 4.69]]}, {"site": "O1", "mean": -1.65, "tensor": [[-1.88, 0, -0.18], [0, -2.04, 0], [0.18, 0, -1.04]]}, {"site": "O2", "mean": -1.89, "tensor": [[-0.83, 0, -0.69], [0, -0.78, 0], [-0.97, 0, -4.07]]}, {"site": "O3", "mean": -1.48, "tensor": [[-2.14, 0, 1.13], [0, -0.88, 0], [1.07, 0, -1.41]]}, {"site": "O4", "mean": -1.8, "tensor": [[-1.6, 0.62, -0.5], [0.83, -2.72, 0.75], [-0.56, 0.82, -1.08]]}], "infrared_active_frequencies_cm-1": [66, 92, 100, 114, 141, 151, 162, 207, 221, 230, 234, 282, 291, 334, 343, 380, 408, 475, 499, 528, 773, 814, 885, 968], "permittivity_that_each_adds": [0.69, 0.35, 0.01, 0.42, 0.4, 0.04, 0.0, 0.34, 0.07, 0.04, 0.04, 0.09, 0.01, 0.23, 0.12, 0.01, 0.15, 0.2, 0.24, 0.12, 0.24, 0.16, 0.24, 0.05], "other_optical_frequencies_cm-1": [51, 73, 103, 110, 145, 176, 190, 205, 256, 318, 327, 342, 347, 365, 448, 458, 538, 773, 797, 888, 963], "highest_polar_longitudinal_frequency_cm-1": 1013}, "ground_state": {"method": "r²SCAN", "program": "dft", "energy_above_hull_meV_per_atom": 69, "magnetic_order": "antiferromagnetic"}, "notes_on_the_results": {"notes": ["Of the 4.26 that the ions add to the mean permittivity, 0.69 comes from the vibration at 66 cm⁻¹ (kinetic energy 52% O, 31% Cu and 17% W), 0.42 from that at 114 cm⁻¹ (47% Cu, 33% O and 20% W) and 0.40 from that at 141 cm⁻¹ (77% Cu and 21% O). The polar vibrations' mean frequency, weighted by what each adds and taken over inverse squares, is 125 cm⁻¹.", "The lowest optical vibration's kinetic energy is 64% W and 36% O, and the highest one's 98% O.", "Where the gap without exact exchange is narrow or closed, as it is here, HSE06's electronic permittivity can be far off.", "The structure's symmetry forbids piezoelectricity.", "For comparison, the crystal was relaxed again and calculated wholly in PBEsol, with a U of 7 eV on Cu and 6.2 eV on W. Its volume there is 0.9% larger. Its gap on the k-mesh is then 1.71 eV. That gives a mean electronic permittivity of 4.58 and a static one of 8.78, with the lowest vibration at 54 cm⁻¹. That relaxation, and any run in PBEsol with phonons or Berry phases, count in this record's times, but not in its values.", "The remaining notes are on the crystal's structure and ground state.", "In its magnetic order, a distortion shifts atoms by up to 0.02 Å, which is averaged out in the structure that is given.", "Without a U, the gap in r²SCAN of a compound with moments on an open d shell can be several times too narrow."]}, "run_times": {"this_property": ["r²SCAN finite-difference Γ-point phonons with their ground state (32 atoms, 60 k-points, spin-polarised): 2.4 h on 16 vCPUs (AMD EPYC).", "r²SCAN single point with Berry-phase polarisation, 49 runs (32 atoms, 150 k-points, spin-polarised): 5.4 to 14 min each on 16 vCPUs, summing to 8.4 h.", "HSE06 single point (32 atoms, 24 k-points, spin-polarised): 2.7 min on 16 vCPUs (AMD EPYC).", "HSE06 DFPT permittivity and Born charges with their ground state (32 atoms, 24 k-points, spin-polarised): 68 min on 32 vCPUs (AMD EPYC).", "PBEsol+U single point, 2 runs (32 atoms, 24 k-points, spin-polarised): 41 to 47 s each on 4 vCPUs (AMD EPYC).", "PBEsol+U single point (32 atoms, 90 k-points, spin-polarised): 37 s on 16 vCPUs (AMD EPYC).", "PBEsol+U search for the lowest filling of the orbitals (32 atoms, 8 k-points, spin-polarised, light settings): 80 s on 4 vCPUs (AMD EPYC).", "PBEsol+U relaxation (32 atoms, 24 k-points, spin-polarised, 6 steps): 43 s on 16 vCPUs (AMD EPYC).", "PBEsol+U single point with band energies, 3 runs (32 atoms, 90 k-points, spin-polarised): from 41 s (bands at 20 k-points) to 82 s (bands at 73 k-points) on 16 vCPUs (AMD EPYC), summing to 2.9 min.", "PBEsol+U DFPT Γ-point phonons, permittivity and Born charges with their ground state (32 atoms, 36 k-points, 96-point k-mesh for the field's response in a reduced basis, spin-polarised): 2.5 h on 16 vCPUs (AMD EPYC).", "Together these used 251 vCPU-hours."]}}